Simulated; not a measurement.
{"formula": "CaIrSn", "space_group": "P4/nmm", "property": "electric field gradients and quadrupole couplings", "method": {"name": "r²SCAN+rVV10", "program": "dft", "known_error": "These runs use's own PAW data, which differ from the ground state's."}, "notes": ["The gradients are for atoms at rest. Vzz is the tensor's principal value of largest size. A coupling is the size of eQVzz/h, for the isotope's tabulated quadrupole moment Q (Stone, IAEA, INDC(NDS)-0833, 2021).", "Spin–orbit coupling is left out, which can move the gradients at and beside Ir and Sn. In our tests it moved some heavy elements' by next to nothing, and Bi's in Bi₂Se₃ by over half."], "caution": "Some of these results are doubtful; see the notes after them.", "structure": {"origin_choice": 2, "cell": {"a": 4.4, "c": 7.059}, "sites": [["Ca", "2c", 0.25, 0.25, 0.3074], ["Ir", "2a", 0.75, 0.25, 0], ["Sn", "2c", 0.25, 0.25, 0.7835]], "relaxed_in": "r²SCAN+rVV10", "starting_structure": "a guess, made by putting other elements into a known structure and scaling its cell"}, "values": {"sites": {"Ca": {"Vzz_1e21_V_per_m2": -0.81, "asymmetry": 0.0, "isotope": "43Ca", "quadrupole_coupling_size_MHz": 0.797, "highest_NQR_line_MHz": 0.171}, "Ir": {"Vzz_1e21_V_per_m2": 2.28, "asymmetry": 0.0, "Vzz_axis": "along c", "isotope": "191Ir", "quadrupole_coupling_size_MHz": 44.9, "highest_NQR_line_MHz": 22.5}, "Sn": {"Vzz_1e21_V_per_m2": -3.96, "asymmetry": 0.0}}}, "ground_state": {"method": "r²SCAN+rVV10", "program": "dft", "energy_above_hull_meV_per_atom": 28, "magnetic_order": "none"}, "notes_on_the_results": {"notes": ["By Löwdin's projections in the DFT code, Ir's d orbitals hold 8.18 electrons, and dxy + dx²−y² − (dxz + dyz)/2 − dz² is −0.17, with z along the axis of Vzz. These counts move charge from anions to cations, so they compare only between sites with like neighbours, and to about 0.03 electron. A positive imbalance makes Vzz more positive, but uneven p orbitals, which aren't counted, often outweigh it.", "The gradient at Ir is less sure than the known error says.", "At Ca and Sn, a coarser mesh of k-points may change the gradient by up to a quarter, or by 0.04 × 10²¹ V/m² where it is small.", "The remaining notes are on the crystal's structure and ground state.", "The crystal's relaxation moved far from the starting structure.", "The crystal's strongest bonds, judged by their lengths, formed layers before its relaxation, and now form a three-dimensional network.", "The crystal lies 28 meV per atom above another structure of this formula, one from OQMD in space group Pnma."]}, "run_times": {"this_property": ["r²SCAN+rVV10 single point with electric field gradients (6 atoms, 2,704 k-points): 81 s on 4 vCPUs (Intel Xeon).", "r²SCAN+rVV10 single point with electric field gradients on a coarser k-mesh as a check (6 atoms, 1,400 k-points): 33 s on 4 vCPUs (Intel Xeon).", "r²SCAN+rVV10 single point (6 atoms, 640 k-points): 21 s on 4 vCPUs (Intel Xeon).", "Together these used 9.0 vCPU-minutes."]}}